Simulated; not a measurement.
{"formula": "Cr3CoRh4", "space_group": "I4/mmm", "property": "magnetic moments under pressure", "method": {"name": "r²SCAN, from cells of slightly less and more volume with the shape and atoms relaxed, at 0 K", "program": "dft", "known_error": "In our tests of r²SCAN on three strongly magnetic metals, the net moment's fall with pressure was within 12% of the measured one in two of them, but three times too small in YFe₂, and in 29 crystals whose d ln m/d ln V was 1 or more, another meta-GGA found no magnetic order in half, and typically differed by a factor of two in the rest."}, "notes": ["r²SCAN can give V, Cr or Mn moments that are too large, or that the real metal lacks, and may then make it far too soft. In one test, on ten metals in which a third or more of the atoms were of those elements and had at least 1 μB, three bulk moduli were 24 to 43% below the measured ones, and the rest within 18%.", "The remaining notes are on the crystal's structure and ground state.", "r²SCAN puts the magnetic metals Cr, Fe and Co too low in energy beside many of their compounds, so one that has been made can seem unstable, most of all where that element is among its competing phases.", "r²SCAN can give a metal moments that are too large, or that the real one lacks, and can choose the wrong order.", "r²SCAN's large moments on Cr made several metals' volumes over 5% too large in our tests."], "structure": {"cell": {"a": 3.817, "c": 14.565}, "sites": [["Cr", "2a", 0, 0, 0], ["Cr", "4e", 0, 0, 0.2506], ["Co", "2b", 0, 0, 0.5], ["Rh", "8g", 0, 0.5, 0.1217]], "relaxed_in": "r²SCAN", "starting_structure": "a calculated one from the Alexandria database"}, "values": {"log_moment_slope_with_log_volume": 1.34, "hydrostatic_bulk_modulus_GPa": 193}, "ground_state": {"method": "r²SCAN", "program": "dft", "energy_above_hull_meV_per_atom": 24, "magnetic_order": "antiferromagnetic"}, "notes_on_the_results": {"notes": ["With 2% less and more volume (steps of 0.02 in ln V), and the shape and atoms relaxed, in the same magnetic order, the pressure changes by +4.05 and −3.68 GPa, which is a bulk modulus of 193 GPa. Each 1% of volume changes a by 0.36% and c by 0.29%.", "The integral of the spin density's size, which is 1.57 μB per atom, changes by −2.72% when squeezed and by +2.63% when stretched, so d ln m/d ln V is 1.34."]}, "run_times": {"this_property": ["r²SCAN relaxation in a fixed cell, 5 runs (16 atoms, 400 k-points, spin-polarised): from 36 s (1 step) to 54 s (3 steps) on 16 vCPUs (Intel Xeon), summing to 3.6 min."]}}